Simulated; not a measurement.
{"material": "VN on 3C-SiC(110)", "family": "contacts to silicon carbide", "design": {"semiconductor": "3C-SiC", "face": "(110)", "contact": "VN"}, "name": "VN on 3C-SiC(110)", "semiconductor": "3C-SiC", "semiconductor_face": "(110)", "contact": "VN", "contact_structure": "rock salt", "contact_space_group": "Fm-3m", "spin": "none, so any magnetic order is left out", "terminating_element": null, "segregated_element": null, "method": "Periodic cells of alternating semiconductor and contact, each with two interfaces and its own orientation of the contact, which takes the strain. The learned potential PET-MAD chose each cell's endings and arrangement. Our DFT code then relaxed all but the semiconductor's middle in r²SCAN (PAW, 480 eV). A barrier joins r²SCAN's Fermi level to the bulk's HSE06 band edges through the electrostatic potential in that middle, with spin–orbit coupling in the valence edge. It and the interface energy are means of the cell's two interfaces. The interface energy is against the bulk semiconductor and a bulk supercell of the strained contact that is free to distort, at the chemical potentials given, which are in the middle of any range that is left free, and against the pure element for any added atoms. That supercell has the area in which the cell was searched, and is at least 8 Å thick. The interface energy with no reservoir has each cell at the potentials that favour it least, of those that the two crystals allow. A relaxation has settled once its forces are under 0.12 eV/Å and the next step promises under 0.03 eV, or once they are under 0.35 eV/Å and two steps have gained under 0.03 eV.", "check_against_measurements": {"summary": "This method failed its comparison with measurements on such contacts. Against 8 published barriers of cleanly laid or reacted contacts on bare 6H-SiC, it was 0.39 eV off (root mean square), and 0.18 eV too high on average. Seven more, on oxygen-covered 3C-SiC, were 0.71 eV too low. Over all 15, the difference between two contacts was 0.51 eV off, which is worse than the 0.41 eV of predicting none, and had the right sign in only 12 of 23 pairs that differ by 0.2 eV or more. Most compounds, and interface energies, are unchecked. The calculated gaps are 0.11 to 0.14 eV under the measured ones in Hara's thesis (Kyoto University). So these values are this method's, and aren't known to be a real contact's.", "properties": {}}, "notes": ["every interface is clean and at 0 K; the search lets the outer 3 to 4 Å of each crystal mix, which for a reactive metal can take up most or all of the contact, as that may be only 11 Å thick", "the search is short and can miss the lowest arrangement, and the barriers have no image lowering or band bending", "the k-mesh is shifted to leave out the zone's centre, so states at a band's very edge aren't sampled; a negative barrier means that the Fermi level lies in the band, and its size is rough", "VASP supplied the band edges' small steps from the k-mesh to the true extrema, and the spin–orbit shift"], "electron_barrier_eV": 0.74, "hole_barrier_eV": 1.48, "hse06_band_gap_eV": 2.22, "interface_energy_J_per_m2": 1.56, "interface_energy_with_no_reservoir_J_per_m2": 1.56, "values_are": "means over the cells", "cells_without_a_result": 0, "barrier_standard_error_eV": 0.19, "barrier_standard_error_is": "from the 0.27 eV by which such a contact's cells usually scatter", "chemical_potentials_against_the_elements_eV": {"Si": -0.36, "C": -0.36, "V": -1.15, "N": -1.15}, "cells": [{"contact_face": "(110)", "contact_strains_percent": [6.2, 6.2], "area_angstrom2": 26.8, "formula": "C32N18Si32V18", "electron_barrier_eV": 0.65, "hole_barrier_eV": 1.58, "interface_energy_J_per_m2": 0.8, "k_mesh": [6, 6, 1], "largest_force_eV_per_angstrom": 0.121, "relaxation_settled": true, "thickest_mixed_layer_angstrom": 0.0, "contact_atoms": 36, "contact_atoms_over_3.6_angstrom_from_the_semiconductors": 20, "structure_from_the_learned_potential": {"lattice_angstrom": [[3.079, 4.354, 0.0], [-3.079, 4.354, 0.0], [-1.541, -2.191, 37.26]], "species": ["N", "N", "V", "V", "V", "V", "N", "N", "V", "V", "N", "N", "C", "C", "Si", "Si", "Si", "Si", "C", "C", "C", "C", "Si", "Si", "C", "C", "Si", "Si", "Si", "C", "Si", "C", "Si", "C", "Si", "C", "Si", "C", "Si", "C", "Si", "C", "Si", "C", "Si", "C", "Si", "C", "Si", "C", "Si", "C", "Si", "C", "Si", "C", "Si", "C", "Si", "C", "Si", "Si", "C", "C", "Si", "Si", "C", "C", "C", "C", "Si", "Si", "Si", "Si", "C", "C", "N", "N", "V", "V", "N", "N", "V", "V", "V", "V", "N", "N", "V", "N", "V", "N", "V", "N", "V", "N", "V", "N", "V", "N"], "cartesian_positions_angstrom": [[1.54, 5.899, -15.872], [-1.539, 5.898, -15.873], [1.538, 3.821, -15.862], [-1.541, 3.822, -15.857], [0.0, 5.67, -14.521], [0.0, 1.316, -14.521], [-0.002, 7.95, -14.484], [0.0, 3.596, -14.484], [1.537, 3.877, -13.312], [-1.542, 3.876, -13.313], [-1.539, 5.771, -13.09], [1.539, 5.771, -13.09], [0.001, 3.288, -11.577], [0.0, 7.641, -11.577], [1.539, 2.173, -11.5], [-1.539, 2.174, -11.499], [-0.0, 4.347, -10.034], [0.0, -0.007, -10.035], [-1.54, 5.434, -10.001], [1.539, 5.434, -10.001], [0.0, 7.621, -8.474], [-0.0, 3.269, -8.474], [-1.539, 2.181, -8.463], [1.538, 2.181, -8.463], [1.539, 5.444, -6.93], [-1.54, 5.443, -6.931], [-0.001, 0.0, -6.931], [-0.0, 4.356, -6.931], [-1.54, 6.531, -5.388], [-0.0, 7.619, -5.39], [-1.539, 2.178, -5.387], [0.0, 3.267, -5.391], [-3.079, 4.354, -3.848], [-1.539, 5.442, -3.848], [0.0, 4.354, -3.848], [1.539, 5.442, -3.848], [-1.539, 6.531, -2.309], [0.0, 7.619, -2.309], [-1.539, 2.177, -2.309], [0.0, 3.265, -2.309], [-3.079, 4.354, -0.77], [-1.539, 5.442, -0.77], [0.0, 4.354, -0.77], [1.539, 5.442, -0.77], [-1.539, 6.531, 0.77], [0.0, 7.619, 0.77], [-1.539, 2.177, 0.77], [0.0, 3.265, 0.77], [-3.079, 4.354, 2.309], [-1.539, 5.442, 2.309], [0.0, 4.354, 2.309], [1.539, 5.442, 2.309], [-1.539, 6.531, 3.848], [0.0, 7.619, 3.848], [-1.539, 2.177, 3.848], [0.0, 3.265, 3.848], [-3.078, 4.353, 5.388], [-1.54, 5.443, 5.39], [-0.0, 4.353, 5.388], [1.539, 5.442, 5.39], [-1.54, 2.175, 6.932], [1.539, 2.175, 6.933], [-0.0, 7.617, 6.93], [-0.001, 3.264, 6.929], [0.001, 0.0, 8.464], [0.0, 4.354, 8.464], [1.54, 5.441, 8.474], [-1.538, 5.442, 8.475], [0.001, 7.605, 9.999], [0.0, 3.251, 10.0], [-1.539, 2.163, 10.037], [1.54, 2.164, 10.037], [0.0, 4.344, 11.5], [0.001, -0.009, 11.5], [-1.538, 5.458, 11.576], [1.54, 5.457, 11.577], [-0.002, 7.947, 13.094], [-0.002, 3.592, 13.094], [-0.002, 1.696, 13.315], [-0.002, 6.051, 13.314], [1.536, 5.775, 14.486], [-1.539, 5.775, 14.486], [1.535, 3.493, 14.523], [-1.542, 3.493, 14.523], [-0.002, 1.644, 15.861], [-0.001, 5.998, 15.868], [-0.003, 3.724, 15.874], [-0.003, 8.078, 15.872], [-1.541, 3.517, 17.183], [-1.544, 5.83, 17.256], [1.541, 3.517, 17.183], [1.539, 5.83, 17.256], [-0.006, 5.99, 18.632], [-0.002, 8.007, 18.63], [-0.005, 1.636, 18.644], [-0.002, 3.653, 18.629], [-1.538, 3.509, 20.07], [-1.54, 5.816, 20.011], [1.537, 3.509, 20.069], [1.534, 5.816, 20.011]]}, "structure_relaxed_in_r2scan": {"lattice_angstrom": [[3.079, 4.354, 0.0], [-3.079, 4.354, 0.0], [-1.471, -2.185, 37.273]], "species": ["N", "N", "V", "V", "V", "V", "N", "N", "V", "V", "N", "N", "C", "C", "Si", "Si", "Si", "Si", "C", "C", "C", "C", "Si", "Si", "C", "C", "Si", "Si", "Si", "C", "Si", "C", "Si", "C", "Si", "C", "Si", "C", "Si", "C", "Si", "C", "Si", "C", "Si", "C", "Si", "C", "Si", "C", "Si", "C", "Si", "C", "Si", "C", "Si", "C", "Si", "C", "Si", "Si", "C", "C", "Si", "Si", "C", "C", "C", "C", "Si", "Si", "Si", "Si", "C", "C", "N", "N", "V", "V", "N", "N", "V", "V", "V", "V", "N", "N", "V", "N", "V", "N", "V", "N", "V", "N", "V", "N", "V", "N"], "cartesian_positions_angstrom": [[1.588, 5.984, -15.895], [-1.614, 5.961, -15.909], [1.516, 3.969, -15.799], [-1.529, 3.91, -15.757], [-0.024, 5.756, -14.571], [0.041, 1.386, -14.53], [-0.027, 8.03, -14.48], [0.016, 3.696, -14.453], [1.541, 3.932, -13.327], [-1.548, 3.889, -13.345], [-1.559, 5.803, -13.1], [1.553, 5.828, -13.113], [0.003, 3.277, -11.553], [-0.004, 7.629, -11.561], [1.538, 2.182, -11.487], [-1.538, 2.188, -11.484], [0.001, 4.346, -10.027], [0.001, -0.009, -10.03], [-1.538, 5.424, -10.002], [1.54, 5.428, -10.002], [0.0, 7.618, -8.472], [0.001, 3.264, -8.469], [-1.538, 2.178, -8.462], [1.54, 2.177, -8.464], [1.54, 5.44, -6.927], [-1.539, 5.44, -6.929], [0.0, -0.002, -6.931], [0.001, 4.352, -6.93], [-1.539, 6.53, -5.389], [-0.0, 7.618, -5.389], [-1.539, 2.177, -5.388], [0.001, 3.265, -5.388], [-3.079, 4.354, -3.848], [-1.539, 5.442, -3.848], [0.0, 4.354, -3.848], [1.539, 5.442, -3.848], [-1.539, 6.531, -2.309], [0.0, 7.619, -2.309], [-1.539, 2.177, -2.309], [0.0, 3.265, -2.309], [-3.079, 4.354, -0.77], [-1.539, 5.442, -0.77], [0.0, 4.354, -0.77], [1.539, 5.442, -0.77], [-1.539, 6.531, 0.77], [0.0, 7.619, 0.77], [-1.539, 2.177, 0.77], [0.0, 3.265, 0.77], [-3.079, 4.354, 2.309], [-1.539, 5.442, 2.309], [0.0, 4.354, 2.309], [1.539, 5.442, 2.309], [-1.539, 6.531, 3.848], [0.0, 7.619, 3.848], [-1.539, 2.177, 3.848], [0.0, 3.265, 3.848], [-3.079, 4.353, 5.388], [-1.54, 5.441, 5.389], [-0.001, 4.352, 5.388], [1.539, 5.441, 5.389], [-1.54, 2.173, 6.93], [1.538, 2.173, 6.93], [-0.001, 7.616, 6.928], [-0.001, 3.261, 6.928], [-0.002, -0.001, 8.463], [-0.002, 4.351, 8.464], [1.537, 5.439, 8.47], [-1.541, 5.439, 8.471], [-0.003, 7.601, 10.002], [-0.003, 3.244, 10.001], [-1.543, 2.166, 10.028], [1.536, 2.165, 10.03], [-0.001, 4.354, 11.487], [-0.004, 0.007, 11.484], [-1.537, 5.448, 11.561], [1.533, 5.449, 11.554], [-0.013, 8.0, 13.115], [0.019, 3.618, 13.098], [0.014, 1.7, 13.348], [0.005, 6.108, 13.324], [1.526, 5.864, 14.454], [-1.503, 5.845, 14.48], [1.482, 3.554, 14.528], [-1.509, 3.57, 14.574], [-0.003, 1.714, 15.757], [0.03, 6.144, 15.798], [0.077, 3.771, 15.911], [-0.043, 8.151, 15.893], [-1.494, 3.66, 17.105], [-1.526, 5.962, 17.231], [1.583, 3.623, 17.462], [1.563, 6.023, 17.247], [-0.053, 6.159, 18.598], [0.129, 8.208, 18.638], [0.12, 1.804, 18.671], [-0.052, 3.855, 18.638], [-1.504, 3.662, 20.179], [-1.481, 5.963, 20.04], [1.574, 3.621, 19.809], [1.587, 6.029, 20.026]]}}, {"contact_face": "(100)", "contact_strains_percent": [6.2, 0.1], "area_angstrom2": 53.6, "formula": "C64N42Si64V42", "electron_barrier_eV": 0.84, "hole_barrier_eV": 1.38, "interface_energy_J_per_m2": 2.32, "k_mesh": [4, 4, 1], "largest_force_eV_per_angstrom": 0.251, "relaxation_settled": true, "thickest_mixed_layer_angstrom": 0.0, "contact_atoms": 84, "contact_atoms_over_3.6_angstrom_from_the_semiconductors": 60, "structure_from_the_learned_potential": {"lattice_angstrom": [[6.157, 0.0, 0.0], [0.0, 8.707, 0.0], [1.54, -2.182, 39.146]], "species": ["N", "N", "V", "V", "V", "V", "N", "V", "N", "V", "N", "N", "V", "V", "N", "N", "V", "V", "V", "V", "N", "N", "N", "N", "Si", "Si", "Si", "C", "C", "C", "C", "Si", "C", "C", "Si", "Si", "C", "Si", "Si", "C", "Si", "Si", "C", "C", "Si", "Si", "C", "C", "C", "C", "Si", "Si", "C", "C", "Si", "Si", "Si", "C", "Si", "C", "Si", "C", "Si", "C", "Si", "C", "Si", "C", "Si", "C", "Si", "C", "Si", "C", "Si", "C", "Si", "C", "Si", "C", "Si", "C", "Si", "C", "Si", "C", "Si", "C", "Si", "C", "Si", "C", "Si", "C", "Si", "C", "Si", "C", "Si", "C", "Si", "C", "Si", "C", "Si", "C", "Si", "C", "Si", "C", "Si", "C", "Si", "C", "Si", "C", "Si", "C", "Si", "C", "Si", "Si", "C", "C", "Si", "Si", "C", "C", "C", "C", "Si", "Si", "C", "C", "Si", "Si", "C", "Si", "Si", "C", "Si", "Si", "C", "C", "Si", "C", "C", "Si", "C", "C", "Si", "Si", "N", "N", "N", "N", "V", "V", "V", "V", "N", "N", "V", "V", "N", "N", "V", "N", "N", "V", "V", "V", "V", "V", "N", "N", "N", "N", "N", "N", "N", "N", "V", "V", "V", "V", "V", "V", "N", "N", "N", "N", "N", "N", "V", "V", "V", "V", "V", "V", "N", "N", "N", "N", "N", "N", "V", "V", "V", "V", "V", "V"], "cartesian_positions_angstrom": [[0.009, 5.428, -15.613], [3.065, 5.427, -15.614], [4.617, 0.93, -15.627], [1.543, 0.997, -15.604], [4.616, 7.003, -15.581], [4.617, 3.743, -15.638], [6.153, 2.415, -15.592], [1.536, 3.746, -15.616], [3.082, 2.416, -15.594], [1.537, 7.036, -15.398], [6.134, 8.333, -15.354], [3.1, 8.332, -15.353], [-0.009, 5.243, -13.817], [3.092, 5.242, -13.818], [4.617, 4.015, -13.675], [1.538, 4.017, -13.654], [6.137, 2.806, -13.618], [3.091, 2.806, -13.617], [2.753, 8.388, -13.376], [0.326, 8.388, -13.378], [1.54, 6.651, -13.338], [4.617, 6.57, -13.362], [4.619, 1.236, -13.118], [1.54, 1.242, -13.068], [4.617, 6.811, -11.596], [1.538, 6.755, -11.498], [4.616, 2.026, -11.5], [3.087, 3.067, -11.506], [6.148, 3.067, -11.506], [3.061, 7.757, -11.432], [0.016, 7.756, -11.431], [1.538, 2.083, -11.441], [4.618, 5.461, -10.17], [1.539, 5.423, -10.135], [6.145, 4.332, -10.137], [3.092, 4.333, -10.138], [4.618, 1.056, -9.914], [3.077, 0.024, -9.909], [0.002, 0.024, -9.909], [1.539, 1.064, -9.9], [4.618, 6.502, -8.513], [1.54, 6.498, -8.495], [3.083, 3.308, -8.497], [-0.004, 3.307, -8.496], [4.618, 2.213, -8.454], [1.54, 2.222, -8.444], [0.002, 7.583, -8.437], [3.077, 7.584, -8.437], [4.617, 5.439, -6.95], [1.539, 5.435, -6.942], [-0.002, 4.358, -6.943], [3.081, 4.358, -6.942], [4.618, 1.094, -6.924], [1.54, 1.096, -6.921], [0.0, -0.005, -6.917], [3.079, -0.005, -6.916], [4.618, 6.527, -5.398], [3.079, 3.27, -5.394], [4.618, 2.18, -5.386], [3.078, 7.615, -5.382], [1.539, 6.527, -5.395], [6.156, 3.27, -5.394], [1.539, 2.182, -5.385], [6.157, 7.616, -5.383], [0.0, 0.0, -3.848], [4.618, 5.442, -3.848], [0.0, 4.354, -3.848], [4.618, 1.088, -3.848], [3.079, 0.0, -3.848], [1.539, 5.442, -3.848], [3.079, 4.354, -3.848], [1.539, 1.088, -3.848], [1.539, 2.177, -2.309], [0.0, 7.619, -2.309], [1.539, 6.531, -2.309], [0.0, 3.265, -2.309], [4.618, 2.177, -2.309], [3.079, 7.619, -2.309], [4.618, 6.531, -2.309], [3.079, 3.265, -2.309], [3.079, 4.354, -0.77], [1.539, 1.088, -0.77], [3.079, 0.0, -0.77], [1.539, 5.442, -0.77], [6.157, 4.354, -0.77], [4.618, 1.088, -0.77], [6.157, 0.0, -0.77], [4.618, 5.442, -0.77], [4.618, 6.531, 0.77], [3.079, 3.265, 0.77], [4.618, 2.177, 0.77], [3.079, 7.619, 0.77], [1.539, 6.531, 0.77], [0.0, 3.265, 0.77], [1.539, 2.177, 0.77], [0.0, 7.619, 0.77], [0.0, 0.0, 2.309], [4.618, 5.442, 2.309], [0.0, 4.354, 2.309], [4.618, 1.088, 2.309], [3.079, 0.0, 2.309], [1.539, 5.442, 2.309], [3.079, 4.354, 2.309], [1.539, 1.088, 2.309], [1.539, 2.177, 3.848], [0.0, 7.619, 3.848], [1.539, 6.531, 3.848], [0.0, 3.265, 3.848], [4.618, 2.177, 3.848], [3.079, 7.619, 3.848], [4.618, 6.531, 3.848], [3.079, 3.265, 3.848], [3.078, 4.35, 5.395], [1.538, 1.092, 5.393], [3.078, 0.003, 5.386], [1.539, 5.438, 5.382], [0.0, 4.349, 5.399], [4.618, 1.092, 5.393], [0.0, 0.002, 5.387], [4.618, 5.438, 5.382], [1.54, 6.523, 6.918], [4.619, 6.522, 6.918], [3.08, 7.624, 6.921], [-0.0, 7.623, 6.923], [4.62, 2.179, 6.943], [1.537, 2.179, 6.943], [3.079, 3.256, 6.941], [-0.0, 3.26, 6.95], [1.541, 5.403, 8.437], [4.617, 5.402, 8.438], [3.078, 0.041, 8.445], [0.001, 0.033, 8.454], [4.622, 1.126, 8.496], [1.536, 1.128, 8.497], [3.078, 4.317, 8.496], [0.0, 4.322, 8.514], [3.079, 7.591, 9.902], [1.542, 6.551, 9.909], [4.616, 6.551, 9.91], [0.001, 7.582, 9.914], [4.631, 2.15, 10.138], [1.527, 2.152, 10.138], [3.08, 3.24, 10.133], [-0.001, 3.28, 10.17], [3.079, 8.609, 11.446], [4.599, 5.575, 11.431], [1.556, 5.574, 11.43], [0.002, 8.551, 11.502], [4.628, 0.885, 11.507], [1.531, 0.886, 11.506], [3.077, 4.573, 11.495], [-0.001, 4.631, 11.599], [3.08, 7.766, 13.079], [0.007, 7.76, 13.125], [3.08, 4.474, 13.339], [6.156, 4.405, 13.371], [4.29, 6.203, 13.38], [1.861, 6.209, 13.379], [4.63, 0.631, 13.617], [1.518, 0.632, 13.618], [3.078, 1.841, 13.648], [0.001, 1.842, 13.667], [1.534, 3.067, 13.815], [4.636, 3.06, 13.815], [1.514, 6.155, 15.355], [4.632, 6.152, 15.356], [3.068, 4.856, 15.387], [1.532, 0.243, 15.587], [4.618, 0.241, 15.589], [3.076, 1.572, 15.608], [6.15, 1.57, 15.63], [-0.005, 4.826, 15.578], [3.076, 7.533, 15.582], [6.152, 7.461, 15.614], [1.548, 3.251, 15.61], [4.603, 3.249, 15.609], [0.0, 7.56, 17.559], [-0.004, 4.674, 17.546], [-0.001, 1.793, 17.598], [3.079, 7.547, 17.538], [3.076, 4.734, 17.486], [3.073, 1.832, 17.599], [1.494, 6.085, 17.431], [1.571, 3.38, 17.652], [1.571, 0.42, 17.598], [4.663, 6.087, 17.433], [4.567, 3.372, 17.653], [4.574, 0.425, 17.6], [4.587, 6.072, 19.571], [4.601, 3.157, 19.57], [4.663, 0.215, 19.571], [1.568, 6.073, 19.572], [1.554, 3.153, 19.572], [1.494, 0.213, 19.57], [0.003, 4.595, 19.573], [0.003, 1.577, 19.567], [0.0, 7.265, 19.55], [3.072, 4.614, 19.569], [3.076, 1.523, 19.568], [3.079, 7.643, 19.56], [3.078, 4.728, 21.651], [3.073, 1.824, 21.541], [3.079, 7.55, 21.595], [-0.008, 4.677, 21.595], [0.002, 1.803, 21.542], [-0.002, 7.553, 21.573], [4.572, 3.359, 21.492], [4.596, 0.436, 21.543], [4.646, 6.089, 21.721], [1.572, 3.377, 21.494], [1.556, 0.421, 21.544], [1.496, 6.084, 21.723]]}, "structure_relaxed_in_r2scan": {"lattice_angstrom": [[6.157, 0.0, 0.0], [0.0, 8.707, 0.0], [1.551, -2.194, 39.13]], "species": ["N", "N", "V", "V", "V", "V", "N", "V", "N", "V", "N", "N", "V", "V", "N", "N", "V", "V", "V", "V", "N", "N", "N", "N", "Si", "Si", "Si", "C", "C", "C", "C", "Si", "C", "C", "Si", "Si", "C", "Si", "Si", "C", "Si", "Si", "C", "C", "Si", "Si", "C", "C", "C", "C", "Si", "Si", "C", "C", "Si", "Si", "Si", "C", "Si", "C", "Si", "C", "Si", "C", "Si", "C", "Si", "C", "Si", "C", "Si", "C", "Si", "C", "Si", "C", "Si", "C", "Si", "C", "Si", "C", "Si", "C", "Si", "C", "Si", "C", "Si", "C", "Si", "C", "Si", "C", "Si", "C", "Si", "C", "Si", "C", "Si", "C", "Si", "C", "Si", "C", "Si", "C", "Si", "C", "Si", "C", "Si", "C", "Si", "C", "Si", "C", "Si", "C", "Si", "Si", "C", "C", "Si", "Si", "C", "C", "C", "C", "Si", "Si", "C", "C", "Si", "Si", "C", "Si", "Si", "C", "Si", "Si", "C", "C", "Si", "C", "C", "Si", "C", "C", "Si", "Si", "N", "N", "N", "N", "V", "V", "V", "V", "N", "N", "V", "V", "N", "N", "V", "N", "N", "V", "V", "V", "V", "V", "N", "N", "N", "N", "N", "N", "N", "N", "V", "V", "V", "V", "V", "V", "N", "N", "N", "N", "N", "N", "V", "V", "V", "V", "V", "V", "N", "N", "N", "N", "N", "N", "V", "V", "V", "V", "V", "V"], "cartesian_positions_angstrom": [[0.011, 5.5, -15.619], [3.06, 5.498, -15.617], [4.636, 0.862, -15.513], [1.564, 1.257, -15.649], [4.632, 7.044, -15.659], [4.657, 3.951, -15.61], [6.097, 2.504, -15.573], [1.537, 3.817, -15.604], [3.146, 2.516, -15.57], [1.552, 7.129, -15.331], [6.19, 8.386, -15.33], [3.061, 8.393, -15.355], [-0.024, 5.287, -13.802], [3.09, 5.287, -13.804], [4.613, 4.067, -13.614], [1.534, 4.084, -13.609], [6.147, 2.936, -13.595], [3.087, 2.935, -13.6], [2.756, 8.44, -13.345], [0.344, 8.447, -13.335], [1.54, 6.709, -13.326], [4.609, 6.585, -13.34], [4.621, 1.215, -13.157], [1.546, 1.254, -13.05], [4.615, 6.803, -11.571], [1.541, 6.764, -11.472], [4.617, 2.015, -11.52], [3.094, 3.069, -11.496], [6.141, 3.068, -11.496], [3.065, 7.748, -11.413], [0.012, 7.744, -11.415], [1.541, 2.104, -11.428], [4.621, 5.463, -10.156], [1.54, 5.418, -10.139], [6.142, 4.332, -10.119], [3.097, 4.334, -10.122], [4.617, 1.064, -9.921], [3.079, 0.034, -9.895], [-0.002, 0.035, -9.898], [1.539, 1.07, -9.903], [4.616, 6.507, -8.504], [1.539, 6.498, -8.494], [3.08, 3.304, -8.496], [-0.003, 3.306, -8.49], [4.618, 2.215, -8.457], [1.538, 2.22, -8.44], [0.003, 7.583, -8.439], [3.073, 7.584, -8.435], [4.616, 5.442, -6.944], [1.54, 5.436, -6.941], [-0.004, 4.362, -6.939], [3.081, 4.358, -6.943], [4.617, 1.098, -6.928], [1.537, 1.093, -6.921], [-0.004, -0.007, -6.916], [3.08, -0.005, -6.913], [4.618, 6.528, -5.395], [3.077, 3.272, -5.395], [4.617, 2.182, -5.385], [3.078, 7.614, -5.381], [1.538, 6.528, -5.393], [6.158, 3.27, -5.395], [1.539, 2.18, -5.384], [6.157, 7.616, -5.382], [0.0, 0.0, -3.848], [4.618, 5.442, -3.848], [0.0, 4.354, -3.848], [4.618, 1.088, -3.848], [3.079, 0.0, -3.848], [1.539, 5.442, -3.848], [3.079, 4.354, -3.848], [1.539, 1.088, -3.848], [1.539, 2.177, -2.309], [0.0, 7.619, -2.309], [1.539, 6.531, -2.309], [0.0, 3.265, -2.309], [4.618, 2.177, -2.309], [3.079, 7.619, -2.309], [4.618, 6.531, -2.309], [3.079, 3.265, -2.309], [3.079, 4.354, -0.77], [1.539, 1.088, -0.77], [3.079, 0.0, -0.77], [1.539, 5.442, -0.77], [6.157, 4.354, -0.77], [4.618, 1.088, -0.77], [6.157, 0.0, -0.77], [4.618, 5.442, -0.77], [4.618, 6.531, 0.77], [3.079, 3.265, 0.77], [4.618, 2.177, 0.77], [3.079, 7.619, 0.77], [1.539, 6.531, 0.77], [0.0, 3.265, 0.77], [1.539, 2.177, 0.77], [0.0, 7.619, 0.77], [0.0, 0.0, 2.309], [4.618, 5.442, 2.309], [0.0, 4.354, 2.309], [4.618, 1.088, 2.309], [3.079, 0.0, 2.309], [1.539, 5.442, 2.309], [3.079, 4.354, 2.309], [1.539, 1.088, 2.309], [1.539, 2.177, 3.848], [0.0, 7.619, 3.848], [1.539, 6.531, 3.848], [0.0, 3.265, 3.848], [4.618, 2.177, 3.848], [3.079, 7.619, 3.848], [4.618, 6.531, 3.848], [3.079, 3.265, 3.848], [3.077, 4.349, 5.394], [1.539, 1.094, 5.395], [3.077, 0.003, 5.384], [1.54, 5.44, 5.384], [-0.001, 4.354, 5.392], [4.618, 1.092, 5.394], [0.0, 0.001, 5.389], [4.615, 5.439, 5.383], [1.535, 6.527, 6.917], [4.617, 6.523, 6.917], [3.078, 7.623, 6.92], [-0.004, 7.627, 6.936], [4.621, 2.181, 6.941], [1.534, 2.181, 6.942], [3.078, 3.258, 6.944], [-0.001, 3.267, 6.941], [1.541, 5.41, 8.44], [4.613, 5.408, 8.441], [3.076, 0.038, 8.442], [-0.0, 0.042, 8.461], [4.614, 1.125, 8.494], [1.54, 1.128, 8.496], [3.076, 4.324, 8.497], [-0.001, 4.332, 8.502], [3.078, 7.6, 9.906], [1.538, 6.565, 9.901], [4.618, 6.565, 9.901], [-0.001, 7.592, 9.92], [4.64, 2.153, 10.121], [1.525, 2.156, 10.122], [3.084, 3.239, 10.138], [0.003, 3.285, 10.151], [3.078, 8.637, 11.426], [4.607, 5.564, 11.417], [1.55, 5.564, 11.417], [0.001, 8.546, 11.517], [4.634, 0.892, 11.498], [1.523, 0.894, 11.499], [3.079, 4.584, 11.474], [-0.0, 4.618, 11.573], [3.079, 7.786, 13.042], [-0.0, 7.741, 13.147], [3.08, 4.53, 13.334], [6.156, 4.392, 13.34], [4.286, 6.27, 13.334], [1.878, 6.27, 13.332], [4.628, 0.75, 13.602], [1.534, 0.749, 13.602], [3.078, 1.899, 13.616], [-0.0, 1.881, 13.628], [1.523, 3.1, 13.808], [4.632, 3.101, 13.811], [1.564, 6.208, 15.33], [4.599, 6.202, 15.326], [3.076, 4.957, 15.337], [1.473, 0.312, 15.574], [4.686, 0.319, 15.571], [3.078, 1.628, 15.614], [6.177, 1.75, 15.622], [0.006, 4.86, 15.66], [3.088, 7.775, 15.664], [6.163, 7.379, 15.526], [1.551, 3.313, 15.623], [4.608, 3.31, 15.621], [0.002, 7.608, 17.513], [-0.02, 4.738, 17.596], [-0.007, 1.939, 17.599], [3.068, 7.65, 17.556], [3.083, 4.852, 17.46], [3.073, 1.856, 17.612], [1.499, 6.166, 17.432], [1.673, 3.436, 17.634], [1.368, 0.44, 17.597], [4.638, 6.216, 17.42], [4.453, 3.414, 17.638], [4.752, 0.432, 17.596], [4.605, 6.186, 19.56], [4.57, 3.251, 19.569], [4.749, 0.332, 19.561], [1.571, 6.168, 19.567], [1.601, 3.252, 19.569], [1.442, 0.315, 19.56], [0.01, 4.65, 19.583], [0.032, 1.816, 19.571], [0.017, 7.36, 19.594], [3.09, 4.709, 19.567], [3.083, 1.494, 19.563], [3.106, 7.798, 19.565], [3.093, 4.844, 21.661], [3.067, 1.846, 21.522], [3.062, 7.649, 21.574], [-0.036, 4.741, 21.55], [-0.015, 1.916, 21.536], [0.043, 7.625, 21.64], [4.414, 3.376, 21.506], [4.7, 0.372, 21.533], [4.651, 6.295, 21.682], [1.654, 3.422, 21.514], [1.402, 0.47, 21.52], [1.507, 6.136, 21.697]]}}], "notes_on_the_results": {"notes": ["at this strain the contact's ideal crystal is unstable, and distorts in the cell as it does in the bulk; the interface energy is rough, since a thin film needn't distort just as that bulk does, and each 0.03 eV an atom between them is worth about 0.3 J/m², or 22% of the interface energy"]}, "run_times": ["structure search with the learned potential PET-MAD, 3 runs (100 to 212 atoms): 441 to 911 s each on 16 vCPUs (AMD EPYC, Intel Xeon).", "r²SCAN relaxation in our DFT code, 2 runs (100 to 212 atoms): 421 to 604 s each on 16 vCPUs (Intel Xeon).", "r²SCAN single point in our DFT code (100 atoms): 371 s on 16 vCPUs (Intel Xeon).", "r²SCAN single point in our DFT code (212 atoms): 253 s on 16 vCPUs (Intel Xeon).", "r²SCAN single points of the bulk references in our DFT code (2 atoms): 15 s on 16 vCPUs (Intel Xeon).", "relaxation of the strained bulk contact with the learned potential PET-MAD, 2 runs (2 atoms): 15 to 18 s each on 4 vCPUs (AMD EPYC).", "relaxations of a shaken bulk supercell with the learned potential PET-MAD, 2 runs (24 to 48 atoms): 29 to 68 s each on 16 vCPUs (AMD EPYC).", "r²SCAN relaxation of a bulk supercell of the contact in our DFT code, 2 runs (24 to 48 atoms): 46 to 144 s each on 16 vCPUs (Intel Xeon).", "r²SCAN single point of a bulk supercell of the contact in our DFT code, 4 runs (24 to 48 atoms): 24 to 96 s each on 16 vCPUs (Intel Xeon)."]}